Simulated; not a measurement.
{"formula": "HgUI4", "space_group": "C2/c", "property": "magnetic ground state among collinear orders", "method": {"name": "r²SCAN+rVV10", "program": "dft", "known_error": "On compounds of Ce, Yb and the actinides in our tests, it told rightly whether a magnet has a net moment or is an antiferromagnet in 29 of 41, and gave moments to 30 of 43 that have no magnetic order. Its competing phases and elements may have used any of our builds. Put on one zero, their energies agreed within 0.13 meV per atom in nine of ten, but about one magnetic run in fifty ended in another state."}, "notes": ["The moments are spins alone, and a site's is that within a sphere whose radius is about 0.4 of its atom's shortest bond.", "A label such as I1 counts that element's sites, in the structure's order.", "The values with spin–orbit coupling rest on a further run, with no atom moved and the spins started along c. All the others leave it out. A small change in an actinide's spin doesn't show that the coupling matters little.", "A partly filled 5f shell has several states in r²SCAN, and a calculation can end in one that is up to 0.1 eV per atom above the lowest, with another gap and another ranking of the magnetic orders.", "The moments on uranium are the spins alone, without the orbital moment, which opposes the spin and is usually as large or larger. The real moments on uranium, and their order, may be quite different, or they may vanish.", "The fillings of the 5f orbitals in these states weren't compared, so some of the difference between them may not be a coupling of the spins.", "r²SCAN puts the filled 5f levels of uranium too high and the empty ones too low, so the real gap may be much wider than r²SCAN's, as it was by 1.5 to 2 eV in our tests of three dioxides."], "caution": "Some of these results are doubtful; see the notes after them.", "values": {"magnetic_order": "antiferromagnetic", "kind_of_order_is_decided_in_this_method": true, "net_moment_μB_per_formula_unit": 0.0, "site_moments_μB": {"U": [2.08, -2.08], "I1": [0.06, -0.06]}, "with_spin_orbit": {"sizes_of_spin_moments_μB": {"U": 1.95}}, "without_it_on_the_same_k_points": {"sizes_of_spin_moments_μB": {"U": 2.1}}, "list_of_orders": [{"order": "the ground state's order (spins opposed in all of the U–U pairs at 4.52 Å, none at 6.77 Å and all at 7.97 Å)", "energy_meV_per_magnetic_atom": -8.6}, {"order": "spins opposed in all of the U–U pairs at 4.52 Å, all at 6.77 Å and half at 7.97 Å", "energy_meV_per_magnetic_atom": -8.4}, {"order": "spins opposed in all of the U–U pairs at 4.52 Å, none at 6.77 Å and none at 7.97 Å", "energy_meV_per_magnetic_atom": -8.2}, {"order": "spins opposed in none of the U–U pairs at 4.52 Å, none at 6.77 Å and all at 7.97 Å", "energy_meV_per_magnetic_atom": -0.9}, {"order": "parallel spins", "energy_meV_per_magnetic_atom": 0}]}, "structure": {"cell": {"a": 10.382, "b": 18.801, "c": 6.787, "beta": 130.32}, "sites": [["Hg", "4e", 0, -0.001, 0.25], ["U", "4e", 0, 0.6913, 0.25], ["I", "8f", 0.1457, 0.4137, 0.1525], ["I", "8f", 0.1649, 0.19, 0.1625]], "relaxed_in": "r²SCAN+rVV10", "starting_structure": "a calculated one from the Alexandria database"}, "ground_state": {"method": "r²SCAN+rVV10", "program": "dft", "energy_above_hull_meV_per_atom": 117}, "notes_on_the_results": {"notes": ["By their coarse meshes of k-points, the list's energies can be several meV off.", "Spins are opposed in all of the U–U pairs at 4.53 Å. The spins form alternating (110) layers, 2.8 to 4.5 Å apart.", "This is the lowest state found from 15 collinear starts. The list's distances and energies, per U, are from rougher runs with fewer k-points, on the structure relaxed from parallel spins. With the two compared states relaxed and with the full k-points, this state lies 28 meV per U below parallel spins. The list leaves out further states, from −0.1 up.", "This order ends lower than in the list, after a relaxation that strains the crystal by up to 1.7% and shifts atoms by up to 0.04 Å."]}}